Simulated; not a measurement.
{"formula": "ThAsSe", "space_group": "P4/nmm", "property": "relaxed structure and formation energy", "method": {"name": "r²SCAN", "program": "our DFT code", "known_error": "On compounds other than oxides and halides in our tests, it missed measured formation enthalpies by 0.06 eV per atom and volumes by 1.6% on average. Its competing phases and elements may have used any of our builds. Put on one zero, their energies agreed within 0.13 meV per atom in nine of ten, but about one magnetic run in fifty ended in another state."}, "notes": ["A learned potential took the relaxation's first steps, and DFT finished it. No distortion of lower symmetry was looked for, except any that an order of spins or orbitals brings, so the crystal may be unstable against one.", "The values with spin–orbit coupling rest on a further run, with no atom moved. All the others leave it out. In our tests on ThN and ThTe, the coupling raised the formation energy by 0.01 eV per atom in our DFT code, but by 0.06 and 0.03 in VASP.", "The hull is built from a list of measured and predicted phases of these elements, in the same method. Most of those were relaxed by a learned potential and then loosely by DFT, which in a few left the potential's cell as it was.", "In our tests the cohesive energies of Th to Cm missed by up to 1 eV per atom.", "The states at the Fermi level are averaged over about 0.1 eV.", "The formation energy is relative to fcc Th, black As (not its usual form) and trigonal Se.", "The relaxed crystal is itself among the listed phases, one from the Materials Project.", "Thorium has no stable isotope, so this crystal is radioactive."], "values": {"formation_energy_eV_per_atom": -1.638, "energy_above_hull_meV_per_atom": 13, "cohesive_energy_eV_per_atom": 5.42, "band_gap_eV": 0.0, "states_at_fermi_level_per_eV_per_atom": 0.32, "unenhanced_sommerfeld_coefficient_mJ_per_K2_per_mol_of_atoms": 0.75, "density_g_per_cm3": 8.74, "volume_Å3_per_atom": 24.43, "magnetic_order": "none", "formation_energy_with_spin_orbit_eV_per_atom": -1.634, "band_gap_with_spin_orbit_eV": 0.0, "states_at_fermi_level_with_spin_orbit_per_eV_per_atom": 0.33, "dimensions_of_bonding": 3, "is_polar": false, "nearest_neighbours_Å": {"As–As": 2.93, "Th–As": 3.05, "Th–Se": 3.07}, "neighbours": {"Th": "4 As at 3.05 Å and 5 Se (4 at 3.07 and 1 at 3.14 Å)", "As": "4 As at 2.93 Å and 4 Th at 3.05 Å", "Se": "5 Th (4 at 3.07 and 1 at 3.14 Å)"}, "lowest_mixture_of_other_formulas": [{"formula": "Th2As3Se", "space_group": "P4mm", "share_of_atoms": 0.667, "formation_energy_eV_per_atom": -1.46, "structure_is_by_analogy": true}, {"formula": "ThSe2", "space_group": "P4/n", "share_of_atoms": 0.333, "formation_energy_eV_per_atom": -2.032, "structure_is_by_analogy": true}], "energy_above_that_mixture_meV_per_atom": 13}, "measured": ["Measured: band gap 0 eV (metallic, no gap)."], "structure": {"origin_choice": 2, "cell": {"a": 4.147, "c": 8.523}, "sites": [["Th", "2c", 0.25, 0.25, 0.2623], ["As", "2a", 0.75, 0.25, 0], ["Se", "2c", 0.25, 0.25, 0.6309]], "relaxed_in": "r²SCAN", "before_relaxation": {"source": "a calculated one from the Materials Project", "space_group": "P4/nmm", "origin_choice": 2, "cell": {"a": 4.14, "c": 8.544}, "sites": [["Th", "2c", 0.25, 0.25, 0.2632], ["As", "2a", 0.75, 0.25, 0], ["Se", "2c", 0.25, 0.25, 0.6307]]}}, "notes_on_the_results": {"notes": ["Through its 4 As and 5 Se, Th shares faces with 4 Th, edges with 8 Th, and corners with 4 Th.", "The ThSe₂ in the mixture lies 10 meV per atom below a measured form, which is in space group Pnma (COD 9009201).", "An estimate puts this formula's other structure higher. It rests on a stored DFT result in our DFT code's r²SCAN+rVV10, shifted by a fit to the scale of our DFT code's r²SCAN. Only the shift depends on a structure that a learned potential relaxed. The nearest is in space group I4/mmm, and is estimated to lie about 5 meV per atom higher.", "No lower state came from starting with parallel spins."]}, "run_times": {"relaxation_and_ground_state": ["Our DFT code, r²SCAN single point, 5 runs (6 atoms): from 8 s (216 k-points, light settings) to 23 s (576 k-points) on 4 vCPUs (AMD EPYC), summing to 67 s.", "Our DFT code, r²SCAN relaxation (6 atoms, 294 k-points, 4 steps): 19 s on 4 vCPUs (AMD EPYC).", "Our DFT code, r²SCAN single point with band energies (6 atoms, 294 k-points, bands at 160 k-points): 18 s on 4 vCPUs (AMD EPYC).", "Our DFT code, r²SCAN single point with density of states (6 atoms, 128 k-points, 1,024-point k-mesh for the density of states): 15 s on 4 vCPUs (AMD EPYC).", "Our DFT code, r²SCAN+SOC single point with density of states (6 atoms, 128 k-points, 1,024-point k-mesh for the density of states): 13 s on 16 vCPUs (AMD EPYC).", "Together these used 11 vCPU-minutes."]}}